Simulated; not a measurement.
{"formula": "TiFeCoGe", "space_group": "F-43m", "property": "Bader charges", "method": {"name": "r²SCAN, with Bader's analysis of the density", "program": "our DFT code", "known_error": "In our tests on over 100 crystals, our DFT code's and VASP's mean charges of an element differed by 0.01 e in the median, and by about 0.3 e at most, in perchlorates, where our DFT code's match a calculation with all the electrons."}, "notes": ["A Bader charge is not an oxidation state: in a salt it's usually smaller, and in an alloy it also counts how the atoms share the space.", "Our own script averages the atoms' charges, and gives any maximum of the density on a bond between two like atoms of a non-metal or metalloid to those atoms.", "Electrons between the atoms, as in an electride, count as an atom's unless the density has a maximum there.", "The remaining notes are on the crystal's structure and ground state.", "r²SCAN puts the magnetic metals Cr, Fe and Co too low in energy beside many of their compounds, so one that has been made can seem unstable, most of all where that element is among its competing phases.", "r²SCAN can give a metal moments that are too large, or that the real one lacks, and can choose the wrong order."], "caution": "The crystal's structure or ground state is in some doubt; see the notes after the results.", "structure": {"cell": {"a": 5.806}, "sites": [["Ti", "4a", 0, 0, 0], ["Fe", "4c", 0.25, 0.25, 0.25], ["Co", "4d", 0.75, 0.75, 0.75], ["Ge", "4b", 0.5, 0.5, 0.5]], "relaxed_in": "r²SCAN", "starting_structure": "a calculated one from the Materials Project"}, "values": {"mean_charges_e": {"Ti": 1.31, "Fe": -0.38, "Co": -0.49, "Ge": -0.43}, "mean_basin_volumes_Å3": {"Ti": 9.1, "Fe": 12.4, "Co": 12.6, "Ge": 14.7}}, "ground_state": {"method": "r²SCAN", "program": "our DFT code", "energy_above_hull_meV_per_atom": 82, "magnetic_order": "antiferromagnetic"}, "notes_on_the_results": {"notes": ["The remaining notes are on the crystal's structure and ground state.", "In its magnetic order, a distortion strains the crystal by up to 2.8%, which is averaged out in the structure that is given."]}, "run_times": {"this_property": ["Our DFT code, r²SCAN single point with Bader charges (8 atoms, 864 k-points, spin-polarised): 2.3 min on 4 vCPUs (AMD EPYC)."]}}